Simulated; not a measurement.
{"material": "amorphous Ge₄₄Si₂₆Se₃₀", "family": "infrared chalcogenide glasses", "design": {"base": "Ge", "second": "Se", "second_percent": 30, "third": "Si", "third_percent": 26, "fourth": null, "fourth_percent": 0}, "nominal_atomic_percent": {"Ge": 44.0, "Se": 30.0, "Si": 26.0}, "method": "A learned potential (a NEP) cooled 6 melts of about 100 atoms (starting temperature 1200 K) at 0.7 K/ps, under 0.3 GPa, and another, PET-MAD, annealed them. r²SCAN+rVV10 then relaxed each glass's atoms and volume at 0 K. The melts were cooled under a load, which was chosen to bring six trial glasses near their measured densities. So fast a quench leaves more disorder than a real glass has, and the composition may really crystallise or unmix. VASP then calculated the cells in r²SCAN+rVV10 at one k-point, without spin. A cell counts as relaxed if no force is over 0.15 eV/Å. A learned potential proposes how the ions follow a strain or a field, and directions in which it slides are pinned. That can leave one cell's modulus a fifth too high. The moduli are Voigt's averages, an upper bound. Neighbours are counted within 0.4 Å of the sum of their covalent radii but not across four-membered rings, and their means are over the atoms. The mean bond length averages each kind of bond's median. The formation energy is from the elements' crystals and molecules, whose runs had their own cutoff and k-meshes, with no correction. The electrons' responses are plain r²SCAN's. The spectrum is of independent electrons on a finer mesh, with the empty bands raised by HSE06's shift. Tauc's line is fitted where α is 100,000 to 400,000 per cm. The index is at 1550 nm, from that spectrum alone. The index leaves out the defects' absorption, below the Tauc gap or under 0.25 eV in r²SCAN. From that cut up to the foot of the range of Tauc's fit, or to 0.2 eV above the cut if that is higher, ε₂ is capped by a curve of Tauc's form, (1 − cut/E)², which is scaled to meet the spectrum there, so that ε₂ falls to zero with no step. That shape is a choice. The index's standard error holds the cut and the cap still. A nearly gapless cell's index can be a fifth from the others'.", "check_against_measurements": {"summary": "Against measurements on chalcogenide films and glasses, this method's mean error, and its root-mean-square error in a change, were: density 3% low and 4% (32 cases, and 1 with no value); Young's modulus 14% low and 20% (32 cases); index 7% high and 11% (18 cases); dielectric constant κ 4% high and 24% (8 cases, and 2 with no value); Tauc gap 22% low and 29% (27 cases). Over amorphous materials of all sorts, they were 1% high and 2% for 50 bond lengths, and 1% high and 13% for 53 coordination numbers. Between like materials the Tauc gap did no better than predicting no change. There were too few cases to judge dielectric constant κ. No formation energy or thermal conductivity was compared. The check didn't have the cap on the spectrum, so the errors with that are untested.", "properties": {"density": {"bar": "met", "least_change_taken_as_resolved": "10%"}, "Young's modulus": {"bar": "missed, with an error in a change of 20%, against a bar of 13% and 44% for predicting no change", "least_change_taken_as_resolved": "22%"}, "refractive index": {"bar": "missed, with an error in a change of 11%, against a bar of 3.5% and 22% for predicting no change", "least_change_taken_as_resolved": "13%"}, "mean bond length": {"bar": "missed, with an error in a change of 2.7% among films, against a bar of 2% and 22% for predicting no change", "least_change_taken_as_resolved": "4%"}, "mean coordination number": {"bar": "missed, with an error in a change of 13% (15% among films), against a bar of 10% and 69% for predicting no change", "least_change_taken_as_resolved": "17%"}}, "failed": {"Tauc gap, between like materials": "an error in a change of 29%, against a bar of 9% and 24% for predicting no change"}}, "density_g_per_cm3": {"mean": 4.321, "standard_error": 0.031, "cells": 6}, "youngs_modulus_gpa": null, "refractive_index": {"mean": 3.744, "standard_error": 0.035, "cells": 4}, "static_dielectric_constant": null, "tauc_gap_ev": {"mean": 0.818, "standard_error": 0.058, "cells": 4}, "mean_coordination": {"mean": 3.393, "standard_error": 0.004, "cells": 6}, "mean_bond_length_angstrom": {"mean": 2.419, "standard_error": 0.002, "cells": 6}, "formation_energy_ev_per_atom": {"mean": -0.016, "standard_error": 0.004, "cells": 6}, "reuss_lower_bound_on_youngs_modulus_gpa": null, "neighbours": {"Ge": {"Ge": {"number": 2.106, "median_distance_angstrom": 2.489}, "Se": {"number": 0.761, "median_distance_angstrom": 2.474}, "Si": {"number": 0.992, "median_distance_angstrom": 2.41}}, "Se": {"Ge": {"number": 1.117, "median_distance_angstrom": 2.474}, "Si": {"number": 1.072, "median_distance_angstrom": 2.302}}, "Si": {"Ge": {"number": 1.679, "median_distance_angstrom": 2.41}, "Se": {"number": 1.237, "median_distance_angstrom": 2.302}, "Si": {"number": 1.077, "median_distance_angstrom": 2.356}}}, "spectrum": {"note": "Near and below the gap it includes the defect states that so fast a quench leaves. There one cell's transition can dominate, and so coarse a mesh can exaggerate it.", "photon_energy_ev": [0.3, 0.8, 1.3, 1.8, 2.3, 2.8, 3.3, 3.8], "epsilon_2": [0.0, 2.402, 3.84, 6.721, 8.951, 11.127, 12.944, 14.316]}, "each_cells_hse06_gap_between_levels_at_gamma_ev": [0.8, 0.586, 0.928, 0.762], "hse06_shift_of_the_spectrum_ev": 0.344, "each_cells_refractive_index": [3.798, 3.754, 3.642, 3.779], "notes_on_the_results": {"why_null": "Values of youngs_modulus_gpa, reuss_lower_bound_on_youngs_modulus_gpa and static_dielectric_constant that aren't known to be sound are left out.", "remarks": ["Cell 2 gave no response to a field. Its ε∞ was very uneven or far too large, as a level in the gap can make it, and is left out.", "HSE06's highest filled and lowest empty levels at Γ may be a defect's.", "HSE06's shift is how much further apart it puts the six levels on each side of the gap, on average, than r²SCAN does.", "Tauc's line is fitted to the cells' mean r²SCAN spectrum of independent electrons, raised by HSE06's shift, where α is 100,000 to 400,000 cm⁻¹.", "The cells that have a spectrum have a mean density of 4.359 g/cm³.", "The index depends on the place and the shape of its cut. With a linear ramp from 0.2 eV below the cut to 0.2 eV above it, in place of the cap, it would be 3.917."]}, "run_times": ["melt and quench on a learned NEP in LAMMPS, and an anneal on PET-MAD-S 1.6, 6 runs (100 atoms): 958 to 1,018 s each on 4 vCPUs (Intel Xeon).", "r²SCAN+rVV10 relaxation in VASP, 6 runs (100 atoms): 232 to 1,018 s each on 16 vCPUs (AMD EPYC, Intel Xeon).", "r²SCAN response to a field in VASP, 4 runs (100 atoms): 897 to 2,102 s each on 16 vCPUs (AMD EPYC, Intel Xeon).", "r²SCAN+rVV10 force constants in VASP, 4 runs (100 atoms): 338 to 516 s each on 16 vCPUs (AMD EPYC, Intel Xeon).", "r²SCAN+rVV10 elastic constants in VASP, 6 runs (100 atoms): 521 to 892 s each on 16 vCPUs (AMD EPYC, Intel Xeon).", "HSE06 levels in VASP, 4 runs (100 atoms): 95 to 151 s each on 16 vCPUs (AMD EPYC, Intel Xeon).", "r²SCAN optical spectrum in VASP, 4 runs (100 atoms): 311 to 354 s each on 16 vCPUs (AMD EPYC, Intel Xeon)."]}